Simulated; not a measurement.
{"film": "amorphous In–Ga–Zn oxide (In:Ga:Zn = 1:3:6)", "defect": "an oxygen vacancy", "series": "Oxygen vacancies in amorphous In–Ga–Zn oxide (In:Ga:Zn = 1:3:6), from site to site", "method": "Plane-wave PAW DFT in our DFT code, at the one k-point (¼, ¼, ¼) and at the film's own fixed lattice. r²SCAN found the structures, with the middle of a smooth cutoff at 330 eV in the searches and then at 540 eV. HSE06, DD-PBE0 and HISS are single points at those structures, at 510 eV. DD-PBE0 has 1/ε∞ = 0.288 of exact exchange, by the film's calculated ε∞, and HISS is a double range-separated hybrid. An even number of electrons was relaxed without spin, and then tested for a lower magnetic state in r²SCAN, but in the hybrids only at saddles with a narrow gap. \"HSE06, relaxed\" is no single point, but has each structure converged again in HSE06. At each charge DFT relaxed starting structures about the site, and for a full shell that stayed there a learned potential proposed more. The lowest form at the site was taken, which needn't be the lowest in the cell. Where hops were searched, it then settled, step by step, into any lower minimum that it reaches with its electrons kept, either over less than 0.2 eV or, if that minimum is no hop away, by a way no higher than its lowest hop. Values are for the settled form unless they say otherwise. A vacancy lies at that O site of the perfect film which is left over when all O are matched to those by the least movement, so it can move while trapped electrons stay on some of the same metals. An ionised one often settles at another site, and its main level then includes that move. Annealing, which wasn't done, would let an ionised one find lower sites and the glass close up further about it, and so raise its levels. A formation energy has the Fermi level at the conduction edge, counts O from ½O₂ and H from ½H₂ at rest, and has Kumagai and Oba's correction for a charge's images. A level (q/q′) is the Fermi level at which those charges tie. Levels are counted from the same method's conduction edge in the perfect cell, with its atoms at rest, so a negative one is in the gap and a positive one in the band. That edge is at Γ, from a 2×2×2 mesh. Electrons that spread over more than a quarter of the atoms are the band's, and give no value. Atoms' shares and charges, lengths and harmonic wavenumbers are r²SCAN's. A free energy adds the ideal gas and three modes for each atom that comes or goes, and no other change in the film's vibrations or edges. To see whether the glass itself had relaxed, each full shell's form was undone, with any missing O put back in the best of up to 25 holes. A form one hop away wasn't, and may include such a gain. It's the end of one of the lowest few hops, and others may end lower. In, Ga and Zn count as bonded to O within 2.65, 2.35 and 2.5 Å, and to H within 2.45, 2.2 and 2.25. A bond to O is broken or made if it passes that by 0.15 Å on both sides. Coordinates are in Å from the O, the vacant site, the H or the middle of two H.", "film's_making": "The film is modelled by 8 cubic, periodic and stoichiometric cells of 154 atoms, with no surface and no hydrogen of their own. A learned potential cooled each from a melt, at 10 K/ps from 1,900 to 700 K, at no pressure. r²SCAN relaxed the cells to zero pressure, though a cube keeps a shear stress of about 1 GPa, and aged them: it put a vacancy (neutral, and +2) or a proton at each O, or a hydride beside each metal atom, relaxed, undid that and relaxed again, and kept any form that was over 0.04 eV lower with no O–O or metal–metal bond. A wider search can still find lower ones. A sputtered or ALD film isn't made so, and its structure may differ.", "known_errors": "At 34 sites r²SCAN's search was repeated with twice the effort and another seed. Of their 60 forms, 49 kept their energy within 0.05 eV. Seven came out lower, by up to 0.4 eV (about 30% of r²SCAN's gap), and four higher, by up to 0.75. Forms in five compositions were relaxed again in cells eight times as large, in r²SCAN at the lower cutoff and with no new search. Some bare vacancies then gave their electrons to the band, and fell by 0.4 to 1.5 eV (30% of r²SCAN's gap or more), so the small cell can hold forms that a film wouldn't. They were all three neutral ones whose filled level lay within 0.3 eV of the conduction edge, three of 13 from there to 0.7, and seven of nine at +1 within 0.6, but none of 13 deeper forms. With electrons kept at the defect, 39 levels moved by 0.05 eV (root mean square; 4% of that gap), and 81 formation energies by 0.06, but 20 others, in which more than five atoms move over 0.5 Å, by 0.18 (15%). At the same structures, 16 r²SCAN levels differed in VASP by 0.04 eV, and 40 formation energies by 0.07 (root mean squares; 3 and 5% of the gap). From each method's conduction edge, 29 levels lay on average 0.57 eV higher in r²SCAN than in the RPA with G₀W₀'s edge, and 0.40 higher in HSE06 (19 and 14% of G₀W₀'s gap). DD-PBE0's and HISS's differed from the RPA's by 2 and 5% of it (root mean squares), though their gaps are 17% wider. Where the ionised vacancy barely stays at its site, how far it settles depends on the search. ", "lab_check": "We found no measured thermodynamic level or formation energy of this defect in an amorphous film, so those and their trends with composition are unchecked. In crystalline ZnO, each method makes the vacancy deep, with no stable +1 charge, as is observed. Its filled level's depth there was 32% (1.0 eV) less than its absorption peak's energy in HSE06, which misses our bar of 0.8 eV, and 9 to 11% less in DD-PBE0 and HISS. With no bar set, 53 neutral vacancies' filled levels in amorphous InGaZnO₄ were compared with the mean optical depths of states in two sorts of transistor, which were put down to vacancies only by comparison with DFT. On average HSE06's were 17 and 31% too shallow, DD-PBE0's 36 and 13% too deep, and HISS's within 15%. HSE06's gap of amorphous InGaZnO₄ is 21% under measured ones, and DD-PBE0's and HISS's are 8 to 9% over.", "cell": {"atoms": "In7 Ga21 Zn42 O84", "side_Å": 12.59, "film's_density_g/cm³": 5.44}, "site": "cell 7, site 73 (Zn4), an O that was chosen at random, apart from its cell's others", "that_O_in_the_perfect_film": {"its_metals_(and_how_many_O_each_has)": "Zn at 1.97 Å (4 O), Zn at 1.97 Å (4 O), Zn at 1.98 Å (4 O), Zn at 2.07 Å (4 O)", "Bader_charge_e": -1.26, "electron's_potential_energy_over_the_mean_at_O_eV": -0.16, "atoms_within_3.5_Å_xyz": "O 0.00 0.00 0.00; Zn -1.87 0.21 -0.59; Zn 0.74 -1.71 -0.65; Zn 0.54 -0.33 1.87; Zn 1.21 1.67 -0.16; O 2.02 1.03 1.60; O -2.45 1.27 1.12; O 2.63 -1.36 -0.70; O -2.27 -1.68 -1.17; Zn 3.06 -0.49 0.94; O -0.47 0.85 -3.16; O 2.10 1.63 -1.99; O -0.65 -0.07 3.34; O 1.98 -1.73 2.25; O 0.55 -3.40 0.39"}, "cell's_gap_eV": {"r²SCAN": 1.67, "HSE06": 2.87, "DD-PBE0": 3.94, "HISS": 3.77, "HSE06, relaxed": 2.91}, "calculated_static_permittivity_in_the_correction": 11.7, "charges": [{"charge": "+2", "starting_structures": "29, of which 3 went to another place or bonding", "film's_change": {"furthest_move": "Zn by 2.21 Å", "move_over_0.5_Å": "5 Zn and 3 O", "bonds_broken": "1 In–O and 3 Zn–O", "bonds_made": "1 In–O and 4 Zn–O"}, "atoms_within_3.5_Å_xyz": "Zn 0.71 -0.49 2.22; O 1.95 0.88 1.43; Zn 1.89 2.10 -0.11; Zn -2.87 0.01 -0.76; O -2.15 -1.78 -1.16; O -2.69 1.16 0.96; Zn 2.94 -0.66 0.70; O 2.65 -1.54 -0.96; O -0.60 0.75 -3.10; O -0.70 0.12 3.16; O 2.10 1.66 -2.03", "formation_energy_eV": {"r²SCAN": 3.86, "HSE06": 4.28, "DD-PBE0": 5.22, "HISS": 5.24, "HSE06, relaxed": 4.31}, "of_which_the_images'_correction_in_r²SCAN_eV": 0.44, "a_lower_form_one_hop_away": {"hop": "the vacancy moves", "barrier_in_r²SCAN_eV": 1.2, "formation_energy_eV": {"r²SCAN": 3.45, "HSE06": 3.86, "DD-PBE0": 4.82, "HISS": 4.97, "HSE06, relaxed": 3.88}}}, {"charge": "+1", "starting_structures": "3, of which 1 gave electrons to the conduction band", "trapped_electrons": {"of_the_highest_filled_level": "Zn with 3 O has 25% (and gains 0.32 e), Zn with 3 O has 21% (and gains 0.25 e)", "closest_of_those_metals": "Zn–Zn at 2.64 Å, against 2.88 in the perfect film"}, "film's_change": {"furthest_move": "Zn by 0.95 Å", "move_over_0.5_Å": "2 Zn and 1 O", "bonds_broken": "1 Zn–O", "bonds_made": "2 Zn–O"}, "trapped_electrons'_Kohn–Sham_level_eV": {"r²SCAN": -0.69, "HSE06": -1.29, "DD-PBE0": -2.25, "HISS": -1.85, "HSE06, relaxed": -1.27}, "formation_energy_eV": {"r²SCAN": 4.31, "HSE06": 4.47, "DD-PBE0": 4.98, "HISS": 5.17, "HSE06, relaxed": 4.48}, "of_which_the_images'_correction_in_r²SCAN_eV": 0.12}, {"charge": "0", "starting_structures": "34, of which 5 gave electrons to the conduction band", "trapped_electrons": {"of_the_highest_filled_level": "Zn with 3 O has 15% (and gains 0.45 e), Zn with 3 O has 14% (and gains 0.39 e), Zn with 3 O has 14% (and gains 0.34 e)", "closest_of_those_metals": "Zn–Zn at 2.45 Å, against 2.88 in the perfect film"}, "film's_change": {"furthest_move": "Zn by 0.82 Å", "move_over_0.5_Å": "1 Zn", "bonds_made": "1 Zn–O"}, "atoms_within_3.5_Å_xyz": "Zn 0.34 -0.30 1.58; Zn 0.46 -1.64 -0.47; Zn -1.71 0.08 -0.47; O 1.93 1.04 1.52; O 2.33 -1.23 -0.76; Zn 1.91 2.12 -0.12; O -2.38 1.25 1.14; Zn 2.95 -0.59 0.93; O -2.40 -1.71 -1.24; O -0.42 0.82 -3.13; O -0.58 -0.07 3.29; O -2.61 1.56 -1.64; O 1.95 -1.74 2.26; O 2.15 1.74 -2.07", "trapped_electrons'_Kohn–Sham_level_eV": {"r²SCAN": -1.04, "HSE06": -1.77, "DD-PBE0": -2.73, "HISS": -2.33, "HSE06, relaxed": -1.72}, "formation_energy_eV": {"r²SCAN": 3.84, "HSE06": 3.7, "DD-PBE0": 3.79, "HISS": 4.17, "HSE06, relaxed": 3.69}}], "level_(+2/0)_from_the_conduction_edge_eV": {"r²SCAN": -0.01, "HSE06": -0.29, "DD-PBE0": -0.72, "HISS": -0.53, "HSE06, relaxed": -0.31}, "that_level_with_the_lower_forms_one_hop_away_eV": {"r²SCAN": 0.2, "HSE06": -0.08, "DD-PBE0": -0.51, "HISS": -0.4, "HSE06, relaxed": -0.1}, "stable_charge_at_the_conduction_edge,_before_any_hop": {"r²SCAN": "0", "HSE06": "0", "DD-PBE0": "0", "HISS": "0", "HSE06, relaxed": "0"}, "those_methods_agree_on_it": true, "levels_with_every_charge_at_the_chosen_site_eV": {"(+2/+1)": {"r²SCAN": 0.45, "HSE06": 0.19, "DD-PBE0": -0.24, "HISS": -0.07, "HSE06, relaxed": 0.17}, "(+1/0)": {"r²SCAN": -0.47, "HSE06": -0.77, "DD-PBE0": -1.19, "HISS": -0.99, "HSE06, relaxed": -0.79}}, "correlation_energy_U_there,_the_second_electron's_level_less_the_first's_eV": {"r²SCAN": -0.92, "HSE06": -0.96, "DD-PBE0": -0.95, "HISS": -0.92, "HSE06, relaxed": -0.96}, "notes": ["At charge +2, the film doesn't go back once the defect is undone, but in r²SCAN stays 0.10 eV over where it began.", "In r²SCAN, the other charge is the stable one after that hop."], "note_on_the_runs": "A run of rough relaxations has up to four, with the time of all and the steps of the longest.", "run_times": ["rough r²SCAN relaxations of a search, in our DFT code, 35 runs (153 to 154 atoms): 41 to 644 s each on 8 vCPUs (AMD EPYC, Intel Xeon).", "relaxations with a learned potential, and not DFT, 2 runs (153 atoms): 4 s each on one shared H100.", "r²SCAN relaxation and single point, in our DFT code, 4 runs (153 to 154 atoms): 200 to 289 s each on 8 vCPUs (AMD EPYC).", "single points in HSE06, DD-PBE0, HISS, with the search for lower states, in our DFT code, 4 runs (153 to 154 atoms): 35 to 140 s each on one H200.", "HSE06 relaxation and single point, in our DFT code, 4 runs (153 to 154 atoms): 18 to 50 s each on one H200.", "rough r²SCAN relaxations of a search, in our DFT code (153 atoms): 408 s on 4 vCPUs (Intel Xeon).", "the molecule O₂ in each method, in our DFT code (2 atoms): 270 s on 8 vCPUs (AMD EPYC).", "r²SCAN force constants by finite differences, in our DFT code (154 atoms): 227 s on 8 vCPUs (AMD EPYC).", "r²SCAN relaxation and single point, in our DFT code (154 atoms): 21 s on one H200.", "single points in r²SCAN, HSE06, DD-PBE0, HISS, with the search for lower states, in our DFT code (154 atoms): 91 s on one H200.", "single points in HSE06, with the search for lower states, in our DFT code (154 atoms): 38 s on one H200."]}